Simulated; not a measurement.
{"property": "formation energy and charge levels of a defect in a 2D semiconductor or insulator", "host": "monolayer HfSe₂ (1T)", "formula": "HfSe2", "defect": "Sc on a site of Hf", "symbol": "Sc_Hf", "series": ["Atoms on a site of Hf, in monolayer HfSe₂, with what is put in changing", "Monolayers with Sc on the site of a cation, with the host changing"], "method": "Plane-wave PAW DFT in our DFT code, on a free-standing monolayer that repeats only in its plane, with no symmetry and no vibrations. r²SCAN+rVV10 made 59 rough relaxations in a cell of 36 sites at one k-point, from different sites, remade bonds, random moves and net spins, and from the lowest neutral shapes among 120 relaxations in a learned potential. The search had no starts from the learned potential PET-MAD. In 3,051 other cases its starts gave a neutral form over 0.1 eV (4% of a typical gap) below the other first starts' in 1.0%, and such a form of another defect in 2.4%. That test covered only neutral states. r²SCAN+rVV10 relaxed the lowest few at each charge in the main cell of 108 sites at Γ, and HSE06, which has no dispersion here, relaxed the lowest few of those, and each charge's shape at the next. r²SCAN+rVV10 also tried HSE06's lowest. rev-vdW-DF2 relaxed only r²SCAN+rVV10's lowest, or failing that HSE06's. Each of these three functionals has its own lattice, which is held. Forces were brought under 0.025 eV/Å. The charges from −2 to +2 were tried. The screened hybrid is a single point on HSE06's structure. It is r²SCAN with a share of exact exchange that follows the sheet's calculated screening, from 8% at short range to 100% at long range. Spin–orbit coupling is only in the values that name it, which are single points with any moment along the normal. Each listed charge's lowest state in the main cell was tested by our DFT code's search for lower electronic states. A charged cell is corrected to a lone defect by our own form of the dielectric-slab correction (after Komsa and others, Phys. Rev. X 4, 031044), with r²SCAN+rVV10's static polarisabilities and the far atoms' potentials.", "lab_check_and_known_error": "This kind missed its lab check for levels, sites and ionisation energies, and passed it for the type of doping. The levels were measured by tunnelling in Mo and W dichalcogenides on substrates, while these sheets are free, and are themselves uncertain by 0.1 to 0.35 eV. With spin–orbit shifts added, HSE06's one-electron levels missed 21 measured depths by 0.30 eV on average (14% of the gap, against a mark of 10%), mostly by being shallower, and ordered 87% of clearly different pairs rightly. Its charge transition levels missed 12 by 0.29 eV (15%), the screened hybrid's by 0.27 (14%), and both ordered only 55% rightly. HSE06 had the measured type of doping in 24 of 26 cases, and the site, shape or spin in 10 of 14, some of them measured on thicker crystals, and two hosts' ionisation energies missed by 3% on average. Before doubtful measurements were set aside those were 25 of 29, 10 of 15 and, for three hosts, 6%. No formation energy was checked against a measurement. In r²SCAN+rVV10, and mostly in Mo and W dichalcogenides, a cell about twice as large moved formation energies and levels by 0.02 eV on average (under 1% of the mean energy or gap), though a shallow carrier's can move by 0.2. In that functional VASP repeated 49 formation energies to 0.02 eV on average (0.7% of their mean size), and 99 levels to under 0.01 eV (0.3% of the gap). In 59 cases from across this kind, a search with three times the starts found an HSE06 state that was over 0.1 eV lower (4% of a typical gap) at 10 of 195 charges, by up to 0.85 eV, though at none in a Mo or W dichalcogenide.", "definitions": "A defect counts as named while its guests stay near their sites and no other atom leaves its own by most of a bond. Other defects of the same atoms, such as swaps, weren't searched in full. Charge transition levels are thermodynamic, between the lowest shapes and spins found at each charge, and include the weakly screened energy of charging a sheet in vacuum. Of the band gaps, only the screened hybrid's and G₀W₀'s have that energy too, so a level just beyond another method's edge (a negative depth) can be inside a free sheet's gap. The screened hybrid's depths can be a few tenths of an eV too large, as its gap is mostly wider than G₀W₀'s and lacks spin–orbit coupling. A substrate or a dielectric would narrow the gap, and make donors and acceptors shallower. A carrier spreads over the cell if its mean weight on the outer half of the atoms is over 60% of that on all. A charge that is only such a carrier isn't counted, and a method that doesn't hold a charge has no value for its levels. A defect that is positive at mid-gap acts as a donor, and one that is negative as an acceptor, while a neutral one may still be a deep trap. There two charges are given where a level lies within 0.1 eV, and a neutral defect's spread carrier counts as given up. The screening length is 2π times the in-plane polarisability. One-electron levels are Kohn–Sham eigenvalues above that method's valence band, aligned by the far atoms with no charge correction. They're among the ten bands on either side of the last filled one, less those that spread over the cell. Without spin or spin–orbit coupling each holds two electrons. HSE06's solid reservoirs have r²SCAN+rVV10's cells, which are scaled to its own minimum unless they hold layers, chains or molecules. In a limit that is rich in one of the host's elements, the monolayer sets the other's, and no further compound is considered. A method in which the monolayer is unstable against its elements has no such limits. Heights count from the bent sheet, and nearest atoms are in Å from the defect's middle, with z along the normal. Moments are Hirshfeld's. A small v is a vacancy.", "notes": ["At the charge +2, r²SCAN+rVV10 didn't hold a further hole at the defect.", "In r²SCAN+rVV10 the level to the charge +1 lies well inside the valence band, and isn't listed.", "At the charge -2, r²SCAN+rVV10 didn't hold a further electron at the defect."], "host_values": {"lattice_constants_Å": {"HSE06": [3.771], "r²SCAN+rVV10": [3.755], "rev-vdW-DF2": [3.75]}, "bonds_in_HSE06_Å": {"Hf–Se": [2.68]}, "band_gap_eV": {"HSE06": 1.36, "screened hybrid": 2.06, "r²SCAN+rVV10": 0.95, "rev-vdW-DF2": 0.57, "r²SCAN+rVV10 with spin–orbit coupling": 0.78, "G₀W₀ from r²SCAN, on HSE06's structure": 2.03}, "valence_band_from_the_vacuum_eV": {"HSE06": -6.14, "screened hybrid": -6.49, "r²SCAN+rVV10": -5.9, "rev-vdW-DF2": -5.69, "r²SCAN+rVV10 with spin–orbit coupling": -5.71}, "static_screening_length_in_r²SCAN+rVV10_Å": 133.8, "formation_energy_eV_per_formula_unit": {"HSE06": -4.65, "r²SCAN+rVV10": -4.4, "rev-vdW-DF2": -3.82}}, "formation_energy_when_neutral_eV": {"caution": "Some of these results are doubtful; see the notes after them.", "from hcp Sc and hcp Hf": {"HSE06": 0.21, "r²SCAN+rVV10": -0.06, "rev-vdW-DF2": -0.28}, "on the two limits": "They are lower bounds, since a guest's own compounds with the host's elements may form first, which can raise them by several eV.", "Hf-rich, with Sc from hcp Sc": {"HSE06": 0.21, "r²SCAN+rVV10": -0.06, "rev-vdW-DF2": -0.28}, "Se-rich, with Sc from hcp Sc": {"HSE06": -4.44, "r²SCAN+rVV10": -4.46, "rev-vdW-DF2": -4.1}, "notes_on_the_results": {"caution": ["A carrier spreads over the cell, so this value depends on the cell's size. In r²SCAN+rVV10 it moves by +0.26 eV from Γ to the zone's boundary."]}}, "charge_with_the_Fermi_level_at_mid_gap": {"HSE06": "-1", "screened hybrid": "-1", "r²SCAN+rVV10": "-1", "rev-vdW-DF2": "-1"}, "charges_stable_within_the_gap": {"HSE06": [0, -1], "screened hybrid": [0, -1]}, "charge_transition_levels": [{"transition": "(0/-1)", "caution": "Some of these results are doubtful; see the notes after them.", "from_the_vacuum_eV": {"HSE06": -5.92, "screened hybrid": -5.95, "r²SCAN+rVV10": -5.71, "rev-vdW-DF2": -5.51, "r²SCAN+rVV10 with spin–orbit coupling": -5.54}, "above_the_valence_band_eV": {"HSE06": 0.21, "screened hybrid": 0.55, "r²SCAN+rVV10": 0.18, "rev-vdW-DF2": 0.18, "r²SCAN+rVV10 with spin–orbit coupling": 0.18}, "below_the_conduction_band_eV": {"HSE06": 1.15, "screened hybrid": 1.51, "r²SCAN+rVV10": 0.77, "rev-vdW-DF2": 0.39, "r²SCAN+rVV10 with spin–orbit coupling": 0.6}, "notes_on_the_results": {"caution": ["A carrier spreads over the cell, so this is a shallow, band-like level whose depth is mostly set by the cell's size, above all in the screened hybrid. In r²SCAN+rVV10 it moves by -0.23 eV from Γ to the zone's boundary."]}}], "agreement_of_the_methods": "HSE06, r²SCAN+rVV10 and rev-vdW-DF2 disagree on the sign of the formation energy from the elements, and span 0.49 eV, or 175% of the largest. HSE06, screened hybrid, r²SCAN+rVV10 and rev-vdW-DF2 agree on its charge at mid-gap. From the vacuum, the 4 functionals' (0/-1) levels span 0.44 eV, or 32% of HSE06's gap.", "states": [{"charge": 0, "method": "HSE06", "net_spin_μB": 1, "structure": "One Sc lies on a site of Hf, with 6 Se at 2.71 Å and 6 Hf at 3.73 Å.", "Bader_charges_e": ["Sc +1.83"], "holes_spread_over_the_cell": 1, "one_electron_levels_in_the_gap_eV": {"HSE06": [], "r²SCAN+rVV10 with spin–orbit coupling": []}, "nearest_atoms": ["Sc 0.00 0.00 0.00", "Se 0.00 -2.21 -1.57", "Se 1.91 1.11 -1.56", "Se 0.00 2.21 1.57", "Se -1.92 -1.11 1.56", "Se 1.92 -1.11 1.56", "Se -1.92 1.11 -1.56", "Hf -1.87 3.23 0.01", "Hf 1.86 -3.23 0.00", "Hf 1.86 3.23 0.01", "Hf -1.87 -3.23 -0.01", "Hf 3.73 0.00 0.00", "Hf -3.73 0.00 0.00"]}, {"charge": -1, "method": "HSE06", "net_spin_μB": 0, "structure": "One Sc lies on a site of Hf, with 6 Se at 2.71 Å and 6 Hf at 3.73 Å.", "Bader_charges_e": ["Sc +1.83"], "one_electron_levels_in_the_gap_eV": {"HSE06": [], "r²SCAN+rVV10 with spin–orbit coupling": []}, "charge_correction_eV": 0.45, "nearest_atoms": ["Sc 0.00 0.00 0.00", "Se 0.00 -2.21 -1.56", "Se 1.92 1.11 -1.56", "Se 1.91 -1.10 1.56", "Se -1.92 1.11 -1.56", "Se 0.00 2.21 1.57", "Se -1.92 -1.10 1.57", "Hf -1.87 3.23 0.00", "Hf 1.86 -3.23 0.00", "Hf 1.86 3.23 0.00", "Hf 3.73 0.00 0.00", "Hf -1.87 -3.23 0.00", "Hf -3.73 0.00 0.00"]}], "run_times": ["r²SCAN+rVV10 single point in our DFT code (36 atoms): 17 s on 4 vCPUs (AMD EPYC).", "r²SCAN+rVV10 rough relaxations of the search, up to eight in turn, in our DFT code, 17 runs (36 atoms): 66 to 1,044 s each on 4 vCPUs (AMD EPYC 9755).", "relaxations with a learned potential, and not DFT (36 atoms): 5 s on one shared H100.", "r²SCAN+rVV10 single point in our DFT code, 4 runs (108 atoms): 53 to 265 s each on 16 vCPUs (AMD EPYC, AMD EPYC 9755, Intel Xeon 6975P-C).", "r²SCAN+rVV10 relaxation in our DFT code, 9 runs (108 atoms): 196 to 953 s each on 16 vCPUs (AMD EPYC 9755).", "HSE06 single point in our DFT code (108 atoms): 14 s on one H200.", "HSE06 relaxation in our DFT code, 3 runs (108 atoms): 16 to 30 s each on one H100.", "HSE06 search for a lower electronic state in our DFT code, 2 runs (108 atoms): 65 to 77 s each on one H100.", "r²SCAN+rVV10 search for a lower electronic state in our DFT code, 2 runs (108 atoms): 534 to 564 s each on 16 vCPUs (AMD EPYC 9755).", "screened hybrid single point in our DFT code (108 atoms): 35 s on one H200.", "screened hybrid single point with a search for a lower electronic state in our DFT code, 2 runs (108 atoms): 61 to 269 s each on one H100.", "rev-vdW-DF2 single point in our DFT code (108 atoms): 38 s on 16 vCPUs (AMD EPYC).", "rev-vdW-DF2 relaxation with a search for a lower electronic state in our DFT code, 2 runs (108 atoms): 152 to 462 s each on 16 vCPUs (AMD EPYC 9755).", "r²SCAN+rVV10 spin–orbit single point in our DFT code (108 atoms): 21 s on one H100.", "r²SCAN+rVV10 spin–orbit single point with a search for a lower electronic state in our DFT code, 2 runs (108 atoms): 26 to 46 s each on one H100."]}